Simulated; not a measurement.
{"material": "amorphous Hf₃₉La₂₆Al₂₄Ta₁₁ oxide", "family": "amorphous high-κ oxides", "design": {"base": "Hf", "second": "Al", "second_percent": 24, "third": "Ta", "third_percent": 11, "fourth": "La", "fourth_percent": 26, "nitrogen": 0}, "nominal_atomic_percent": {"Al": 8.56, "Hf": 13.9, "La": 9.27, "O": 64.35, "Ta": 3.92}, "method": "One cell of this glass, which learned potentials quenched from the melt and DFT then relaxed. One cell's values scatter about the glass's. Springs kept the hot anions from pairing. So fast a quench leaves more disorder than a real glass has, and the composition may really crystallise or unmix. VASP then calculated the cells in r²SCAN+rVV10 at one k-point, without spin. A learned potential proposes how the ions follow a strain or a field, and directions in which it slides are pinned. That can leave one cell's modulus a fifth too high. The moduli are Voigt's averages, an upper bound. Neighbours are counted within 1.32 times the cation's usual distance to its three nearest anions, and their means are over the cations. The mean bond length averages each kind of bond's median. The formation energy is from the elements' crystals and molecules, with no correction. The electrons' responses are plain r²SCAN's. The spectrum is of independent electrons on a finer mesh, with the empty bands raised by HSE06's shift. Tauc's line is fitted where α is 30,000 to 200,000 per cm, and no gap is given where it ends well below the cells' lowest transitions. The index is at 633 nm, from ε∞ in a finite field, with that spectrum's dispersion.", "check_against_measurements": {"summary": "Against measurements on dense films and bulk glasses of oxides and oxynitrides, this method's mean error, and its root-mean-square error in a change, were: density 1% low and 5% (45 cases); Young's modulus 18% low and 21% (29 cases); index 1% high and 3% (34 cases); dielectric constant κ 3% low and 37% (76 cases); Tauc gap 13% low and 23% (31 cases, and 1 with no value). Over amorphous materials of all sorts, they were 1% high and 2% for 50 bond lengths, and 1% high and 13% for 53 coordination numbers. No formation energy or thermal conductivity was compared.", "properties": {"density": {"bar": "met", "least_change_taken_as_resolved": "12%"}, "Young's modulus": {"bar": "missed, with an error in a change of 21% (23% among films), against a bar of 11% and 64% for predicting no change", "least_change_taken_as_resolved": "26%"}, "refractive index": {"bar": "missed, with an error in a change of 4.1% among films, against a bar of 3.5% and 19% for predicting no change", "least_change_taken_as_resolved": "7%"}, "dielectric constant κ": {"bar": "missed, with an error in a change of 37% (45% among films), against a bar of 15% and 90% for predicting no change", "least_change_taken_as_resolved": "57%"}, "Tauc gap": {"bar": "missed, with an error in a change of 23%, against a bar of 9% and 39% for predicting no change", "least_change_taken_as_resolved": "26%"}, "mean bond length": {"bar": "missed, with an error in a change of 2.7% among films, against a bar of 2% and 22% for predicting no change", "least_change_taken_as_resolved": "4%"}, "mean coordination number": {"bar": "missed, with an error in a change of 13% (15% among films), against a bar of 10% and 69% for predicting no change", "least_change_taken_as_resolved": "17%"}}}, "atoms_in_the_cell": {"Al": 8, "Hf": 14, "La": 10, "O": 65, "Ta": 4}, "density_g_per_cm3": 7.188, "youngs_modulus_gpa": 112.492, "mean_coordination": 5.917, "mean_bond_length_angstrom": 2.159, "formation_energy_ev_per_atom": -3.57, "static_dielectric_constant": 20.935, "refractive_index": 2.008, "tauc_gap_ev": 5.11, "bulk_modulus_gpa": 109.44, "shear_modulus_gpa": 42.332, "electronic_dielectric_constant": 3.917, "hse06_gap_between_levels_at_gamma_ev": 5.06, "failures": [], "structure_from_the_learned_potential": {"cubic_cell_side_angstrom": 11.096, "positions_angstrom": {"Al": [[7.418, 3.04, 5.453], [3.938, 8.486, 6.854], [2.96, 9.86, 2.262], [6.526, 6.378, 5.9], [1.611, 9.347, 8.728], [2.301, 6.176, 6.047], [9.712, 9.514, 7.557], [0.004, 8.233, 2.146]], "Hf": [[4.843, 5.25, 8.139], [0.766, 10.366, 0.178], [8.74, 8.099, 4.347], [5.821, 9.157, 3.418], [3.425, 0.265, 5.231], [10.627, 2.23, 11.078], [7.461, 7.229, 1.334], [5.016, 10.874, 11.038], [4.192, 6.531, 3.158], [6.006, 1.404, 2.524], [1.337, 5.221, 1.024], [4.598, 3.803, 4.718], [0.691, 8.628, 5.56], [1.277, 4.365, 8.603]], "La": [[7.749, 1.077, 8.896], [6.827, 8.166, 8.88], [8.62, 4.123, 2.04], [3.462, 7.687, 10.718], [8.16, 4.459, 9.087], [1.56, 2.04, 2.916], [10.374, 7.106, 10.163], [10.039, 4.795, 6.028], [0.588, 1.208, 7.287], [4.665, 3.801, 0.48]], "O": [[3.326, 2.244, 4.608], [4.593, 1.557, 1.083], [4.833, 4.678, 2.845], [6.825, 5.875, 7.849], [3.276, 5.477, 4.754], [0.382, 8.94, 7.568], [10.461, 5.282, 8.485], [1.106, 1.124, 0.817], [0.587, 6.491, 5.801], [0.012, 6.656, 1.443], [9.706, 0.129, 7.943], [6.395, 4.652, 5.453], [10.744, 8.075, 3.83], [7.839, 0.69, 2.322], [9.756, 9.174, 5.821], [8.276, 6.733, 5.686], [3.115, 1.178, 7.117], [2.852, 6.477, 1.648], [3.163, 3.308, 9.142], [1.572, 5.674, 10.246], [10.191, 9.061, 0.867], [4.789, 5.912, 9.987], [1.247, 10.932, 9.344], [7.781, 8.937, 2.565], [5.541, 7.346, 1.72], [9.885, 0.208, 0.028], [8.15, 5.884, 11.095], [5.1, 7.156, 6.967], [2.749, 5.641, 7.662], [4.386, 3.681, 6.792], [7.227, 10.14, 7.562], [3.157, 10.116, 0.502], [0.787, 3.603, 6.802], [9.832, 10.598, 2.967], [8.484, 6.47, 2.882], [1.683, 10.428, 5.633], [3.83, 8.689, 3.24], [3.186, 8.74, 8.401], [0.434, 2.66, 9.361], [5.582, 10.406, 1.856], [9.094, 8.316, 8.659], [5.818, 3.524, 8.989], [5.07, 0.939, 9.375], [10.753, 4.1, 0.712], [10.118, 2.174, 2.27], [4.683, 9.979, 6.277], [5.967, 1.425, 6.899], [6.115, 2.506, 4.242], [2.46, 3.681, 1.578], [1.345, 9.297, 1.966], [1.169, 8.52, 10.24], [5.26, 9.072, 10.216], [8.784, 3.299, 4.292], [7.188, 9.353, 4.977], [2.819, 0.146, 3.276], [8.014, 0.918, 5.22], [5.401, 0.013, 4.257], [2.658, 7.911, 5.805], [6.653, 3.106, 1.528], [8.334, 3.253, 7.014], [7.896, 8.697, 0.054], [5.792, 7.22, 4.377], [7.201, 0.017, 10.942], [10.966, 1.413, 4.806], [8.764, 2.614, 10.384]], "Ta": [[8.538, 10.323, 1.064], [4.362, 2.22, 8.13], [9.457, 1.143, 3.763], [6.573, 10.936, 5.975]]}}, "structure_relaxed_by_dft": {"cubic_cell_side_angstrom": 11.067, "positions_angstrom": {"Al": [[7.382, 2.961, 5.453], [3.94, 8.455, 6.837], [3.037, 9.828, 2.233], [6.532, 6.326, 5.888], [1.625, 9.314, 8.693], [2.288, 6.167, 6.024], [9.698, 9.473, 7.552], [0.043, 8.229, 2.149]], "Hf": [[4.827, 5.231, 8.1], [0.805, 10.327, 0.178], [8.7, 8.059, 4.34], [5.799, 9.127, 3.44], [3.423, 0.26, 5.212], [10.605, 2.238, 11.048], [7.436, 7.262, 1.312], [4.984, 10.842, 10.998], [4.19, 6.51, 3.146], [5.933, 1.387, 2.513], [1.322, 5.214, 1.032], [4.582, 3.796, 4.702], [0.681, 8.615, 5.536], [1.287, 4.355, 8.579]], "La": [[7.738, 1.029, 8.966], [6.818, 8.093, 8.886], [8.564, 4.129, 1.972], [3.448, 7.65, 10.689], [8.14, 4.429, 9.051], [1.571, 1.989, 2.899], [10.362, 7.067, 10.144], [10.012, 4.765, 6.005], [0.586, 1.205, 7.275], [4.621, 3.782, 0.465]], "O": [[3.321, 2.232, 4.584], [4.515, 1.557, 1.065], [4.831, 4.658, 2.826], [6.82, 5.862, 7.814], [3.275, 5.476, 4.739], [0.387, 8.914, 7.545], [10.451, 5.265, 8.46], [1.093, 1.126, 0.801], [0.579, 6.469, 5.743], [0.01, 6.642, 1.475], [9.675, 0.116, 7.944], [6.375, 4.598, 5.466], [10.693, 8.107, 3.812], [7.773, 0.678, 2.383], [9.71, 9.132, 5.82], [8.282, 6.667, 5.67], [3.115, 1.171, 7.095], [2.858, 6.448, 1.635], [3.18, 3.319, 9.127], [1.591, 5.657, 10.223], [10.213, 9.054, 0.87], [4.781, 5.897, 9.946], [1.256, 10.898, 9.304], [7.752, 8.94, 2.575], [5.519, 7.354, 1.715], [9.835, 0.228, 11.055], [8.074, 5.925, 11.006], [5.08, 7.104, 6.922], [2.741, 5.635, 7.638], [4.341, 3.668, 6.763], [7.173, 10.103, 7.593], [3.113, 10.093, 0.451], [0.825, 3.606, 6.767], [9.82, 10.646, 2.86], [8.444, 6.456, 2.84], [1.671, 10.414, 5.615], [3.813, 8.633, 3.28], [3.204, 8.712, 8.387], [0.447, 2.647, 9.321], [5.392, 10.369, 1.9], [9.077, 8.278, 8.651], [5.825, 3.504, 8.944], [5.063, 0.909, 9.335], [10.693, 4.141, 0.643], [10.089, 2.223, 2.228], [4.686, 9.943, 6.261], [5.983, 1.471, 6.875], [6.072, 2.481, 4.224], [2.416, 3.677, 1.614], [1.404, 9.259, 1.963], [1.169, 8.484, 10.197], [5.277, 9.021, 10.239], [8.722, 3.246, 4.232], [7.18, 9.326, 4.994], [2.848, 0.126, 3.26], [7.999, 0.939, 5.234], [5.404, 0.012, 4.273], [2.643, 7.9, 5.804], [6.605, 3.071, 1.499], [8.364, 3.236, 6.982], [7.918, 8.742, 0.06], [5.829, 7.183, 4.361], [7.114, 0.075, 11.04], [10.933, 1.444, 4.782], [8.728, 2.629, 10.395]], "Ta": [[8.564, 10.333, 1.107], [4.369, 2.211, 8.098], [9.408, 1.208, 3.751], [6.559, 10.899, 5.989]]}}, "run_times": ["melt and quench on the learned potential PET-MAD-S 1.6, 6 runs (101 atoms): 4,289 to 8,013 s each on 4 vCPUs (AMD EPYC, Intel Xeon).", "r²SCAN+rVV10 relaxation in VASP, 6 runs (101 atoms): 642 to 8,256 s each on 16 vCPUs (AMD EPYC, Intel Xeon).", "r²SCAN response to a field in VASP, 4 runs (101 atoms): 1,807 to 3,430 s each on 16 vCPUs (AMD EPYC).", "r²SCAN+rVV10 force constants in VASP, 4 runs (101 atoms): 665 to 1,627 s each on 16 vCPUs (AMD EPYC, Intel Xeon).", "r²SCAN+rVV10 elastic constants in VASP, 6 runs (101 atoms): 1,183 to 2,540 s each on 16 vCPUs (AMD EPYC, Intel Xeon).", "HSE06 levels in VASP, 4 runs (101 atoms): 263 to 385 s each on 16 vCPUs (AMD EPYC, Intel Xeon).", "r²SCAN optical spectrum in VASP, 4 runs (101 atoms): 760 to 1,171 s each on 16 vCPUs (AMD EPYC, Intel Xeon).", "r²SCAN response to a field in VASP (again, by damped steps, as the Born charges had missed their sum rule) (101 atoms): 2,490 s on 16 vCPUs (AMD EPYC)."]}